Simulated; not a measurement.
{"formula": "LiHoS2", "space_group": "R-3m", "property": "large polarons", "method": {"name": "r²SCAN, by Fröhlich's model and Feynman's solution of it, from the band masses, the Born charges and the vibrations at Γ", "program": "our DFT code", "known_error": "In our tests on six simple semiconductors and halides, the electrons' coupling lay within 20% of the value that follows from measurements in five (listed by Devreese, arXiv:cond-mat/0004497) and was half of it in CuCl (whose measured phonon we took from memory), and holes, edges of d or f bands and compounds of Pb, Bi or Po weren't tested; none of those tests used our PAW files with 4f in the core."}, "notes": ["With 4f held in the core, the band edges are those of the other electrons, and the real crystal may have a 4f level between them.", "Masses are in electron masses, at the polar phonons' energy from each band edge, and α is the Fröhlich coupling. The model leaves out short-range forces, which can trap a carrier whatever its α.", "Here k is in the reciprocal vectors of the cell that is given.", "The remaining notes are on the crystal's structure and ground state.", "Ho is calculated as trivalent, with its 4f electrons held in the core, so their moment and levels are left out. Its PAW file is pslibrary's, regenerated with an added f projector that was set by agreement with VASP.", "The gap in r²SCAN is usually too narrow, but the 4f levels that are left out, above all Pr's and Tb's, can really lie inside a wide gap, and make the real one narrower still."], "caution": "The crystal's structure or ground state is in some doubt; see the notes after the results.", "values": {"electron_frohlich_coupling": 1.7, "electron_polaron_binding_meV": 74, "electron_polaron_mass_m_e": 0.66, "hole_frohlich_coupling": 2.8, "hole_polaron_binding_meV": 124, "hole_polaron_mass_m_e": 2.2, "mean_longitudinal_polar_phonon_meV": 43}, "structure": {"cell": {"a": 3.883, "c": 18.489}, "sites": [["Li", "3a", 0, 0, 0], ["Ho", "3b", 0, 0, 0.5], ["S", "6c", 0, 0, 0.2495]], "relaxed_in": "r²SCAN", "starting_structure": "a calculated one from the Materials Project"}, "ground_state": {"method": "r²SCAN", "program": "our DFT code", "energy_above_hull_meV_per_atom": 0, "magnetic_order_without_4f_moments": "none"}, "notes_on_the_results": {"notes": ["ε∞ is 5.35 and ε₀ is 18.4, and 1/ε∞ − 1/ε₀, as a mean over directions, is 0.133. The longitudinal polar modes that screen most lie at about 43 meV.", "Electrons, at the zone-boundary point k = (0, 0.5, 1): the conductivity mass is 0.46, and α uses ⟨√m⟩² = 0.51. Summed over the polar modes, α is 1.70, and with a mean phonon of 43 meV the length √(ħ/2mω) is 13.2 Å. The polaron is bound by 74.3 meV, and its mass is 0.66. With the band's anisotropy, the coupling adds to the polaron's mass, to first order, as α = 1.93 would in a round band. By direction and band, the masses run from about 0.30 to 1.6 or more, so one mass stands for them only roughly.", "Holes, at a point near k = (0.04, 0.03, 0): the conductivity mass is 0.95, and α uses ⟨√m⟩² = 1.4. Summed over the polar modes, α is 2.80, and with a mean phonon of 43 meV the length √(ħ/2mω) is 7.9 Å. The polaron is bound by 124 meV, and its mass is 2.2. With the band's anisotropy, the coupling adds to the polaron's mass, to first order, as α = 4.05 would in a round band. By direction and band, the masses run from about 0.37 to 4.8 or more, so one mass stands for them only roughly.", "Each band within 0.12 eV of an edge is calculated out to 0.4 Å⁻¹ from it, and interpolated smoothly between the calculated directions. The conductivity mass is from the carriers' mean squared speed in those bands, by Boltzmann's weights. Their kT is set to two fifths of the phonons' energy, so that a parabolic band's current would be carried at that energy.", "For the coupling and the range of masses, a band is taken as a parabola in each direction, which understates α and the polaron's mass where it flattens further out. Where it doesn't reach the phonons' energy, the parabola is fitted where it comes nearest to that, and is rough. In the coupling, a split-off band counts by its Boltzmann factor at 300 K, or is left out if it's over 0.04 eV away and flat in some direction. A polaron's mass is the conductivity mass times the factor that Feynman's whole solution gives for the ellipsoid that best fits its band.", "The remaining notes are on the crystal's structure and ground state.", "Only estimates put some other structures of this formula higher, so one may still be lower. They rest partly on a stored DFT result in VASP's r²SCAN+rVV10, shifted by a fit to the scale of our DFT code's r²SCAN, and partly on a structure that a learned potential relaxed, and DFT didn't."]}, "run_times": {"this_property": ["Our DFT code, r²SCAN DFPT Γ-point phonons, permittivity and Born charges with their ground state (4 atoms, 108 k-points, 864-point k-mesh for the field's response in a reduced basis, 1,176-point k-mesh for the sum of the electric susceptibility): 1.8 min on 4 vCPUs (AMD EPYC).", "Our DFT code, r²SCAN single point with band energies, 3 runs (4 atoms, 108 k-points): from 4 s (bands at 1 k-point) to 11 s (bands at 393 k-points) on 4 vCPUs (AMD EPYC), summing to 23 s.", "Together these used 8.6 vCPU-minutes."]}}